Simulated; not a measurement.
{"formula": "Y2In2AlSn3", "space_group": "Pmmm", "property": "optical response and colour of a metal", "method": {"name": "r²SCAN", "program": "dft", "known_error": "In our tests on 21 metals, its reflectance near 633 nm missed the measured one by 4 percentage points in the median, but by 19 to 28 in copper, TiN and AuAl₂, and in an earlier test by 38 in VN."}, "notes": ["The spectrum is that of independent particles, without local fields or spin–orbit coupling. The free electrons' damping isn't calculated, but taken as 0.1 eV. The transitions between bands are smeared by 0.1 eV, and their lifetimes, which would smooth peaks and dips, are left out.", "A reflectance is a flat surface's at normal incidence, and the colour is that of its mirror reflection in daylight. They and ε are means over polarisations. The film is free-standing and has that mean ε, and the sunlight is AM1.5G. The sphere is far smaller than the wavelength, and a value for a range is a mean over photon energy.", "The lowest plasmon is taken as the first energy at which ε₁ rises through zero with an ε₂ under 2, or under 5 if that zero is sharp. The strongest peak of energy loss can lie far higher. Over 8 eV ε₁ often grazes zero, so the plasmon can be many eV wide, and another zero could have counted. Its energy hasn't been tested against measurement."], "structure": {"cell": {"a": 4.617, "b": 4.711, "c": 8.973}, "sites": [["Y", "2q", 0, 0, 0.2463], ["In", "2t", 0.5, 0.5, 0.2365], ["Al", "1e", 0, 0.5, 0], ["Sn", "1b", 0.5, 0, 0], ["Sn", "1d", 0.5, 0, 0.5], ["Sn", "1g", 0, 0.5, 0.5]], "relaxed_in": "r²SCAN", "starting_structure": "a calculated one, made by putting other elements into a structure from the Materials Project or the Crystallography Open Database and relaxing it with the learned potential PET-OMat"}, "values": {"unscreened_plasma_energy_of_free_electrons_eV": 6.39, "least_unscreened_plasma_energy_over_polarisations_eV": 6.34, "polarisation_of_plasmon_and_onset": "none, as they are those of the mean ε", "lowest_plasmon_eV": 13.32, "interband_onset_eV": null, "reflectance_percent": {"450 nm": 68, "550 nm": 71, "633 nm": 71, "650 nm": 71}, "permittivity_at_633_nm": {"ε1": -16, "ε2": 24}, "interband_ε2": {"0.5 eV": 109, "0.75 eV": 62, "1 eV": 44, "1.25 eV": 31, "1.5 eV": 28, "2 eV": 23, "3 eV": 12, "5 eV": 6.8}, "plasmonic_quality_−ε1/ε2_at_633_nm": 0.65, "colour_CIELAB": {"L*": 87, "a*": -1, "b*": 2, "C*": 2}, "sunlight_absorbed_by_an_opaque_piece_percent": 25, "daylight_through_a_10_nm_film_percent": 17, "width_of_hyperbolic_range_eV": 0.0, "absorption_of_a_small_sphere_in_water_um2_per_um3": {"400 to 700 nm": 12, "700 to 1350 nm": 3.1}, "mean_interband_ε2_from_800_to_2500_nm": 49}, "ground_state": {"method": "r²SCAN", "program": "dft", "energy_above_hull_meV_per_atom": 62, "magnetic_order": "none"}, "notes_on_the_results": {"notes": ["The free electrons' plasma energy is 6.39 eV (6.4 along a, 6.5 along b and 6.3 along c). With the transitions between bands, the lowest plasmon lies at 13.32 eV, where the mean ε₁ rises through zero and ε₂, with the free electrons' part, is 0.18.", "The mean ε₂ of the transitions between bands is already over 1 at 0.3 eV, the lowest energy that is looked at, so no onset is given. A clear window, in which it stays under 1 just above the plasmon, is looked for only where the plasmon lies under 5 eV.", "At 633 nm, depending on the polarisation, it reflects 71% along a, 75% along b and 67% along c, a contrast of 8 points.", "The absorption of a small sphere of it in water has no strong, clear peak between 0.5 and 5 eV, but rises to 71 μm² per μm³ by 5 eV. The sphere's plasmon needs ε₁ near −3.5 and a small ε₂."]}, "run_times": {"this_property": ["r²SCAN single point with independent-particle optics (8 atoms, 294 k-points, 147-point k-mesh for the optics, 113 bands, k·p interpolation between the k-points): 87 s on 4 vCPUs (AMD EPYC)."]}}